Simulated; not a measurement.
{"formula": "SrBi2Ta2O9", "space_group": "Cmc2_1", "property": "a dopant's or impurity's charge states, levels and formation energy", "of": {"defect": "Ca on Sr's site"}, "series": ["Guests on Sr's site in SrBi2Ta2O9 (Cmc2_1)", "Ca on Sr's site in different crystals"], "results": {"r²SCAN": {"method": {"name": "r²SCAN supercell at one k-point, searched from several starting structures in PBEsol, corrected for its size, and set against HSE06's band edges, with the energies of the states that are stable or nearly so from a larger supercell of 252 atoms", "program": "VASP 6.6.1 for the supercells and the alignment of the band edges, and our DFT code for the host's permittivities, gap in HSE06 and competing phases, with our own scripts for the search, the relaxations and the size correction", "known_error": "As it's run here, against 16 measured levels of s and p elements on a site (12 in Si or Ge), this method was 0.09 eV off on average, or 7% of the gap (34% at worst), where guessing mid-gap is 31% off. That passed our mark. It gave no value for 2 more. The tests of the method as it's run here weren't blind: the calculation, and our rules for which values count, were refined after results on those cases had been seen, though nothing was fitted to them. Formation energies were checked only for 8 interstitial 3d metals in Si, and were 0.43 eV (16%) from measured ones on average, and mostly too low.", "formation_energies": "They are VASP's, all raised by 0.02 eV, which is our DFT code's difference from it on single points at a charge of 0, each with its own elements. That is because VASP's PAW files here are lighter."}, "values": {"host_band_gap_in_HSE06_eV": 3.77, "stable_charges": [0], "further_charges_may_be_stable": true, "transition_levels": [], "formation_energy_with_fermi_level_at_valence_band_top_eV": {"0": 0.2}, "formation_energy_with_fermi_level_in_mid_gap_eV": 0.2, "growth_for_these_energies": {"favours_the_defect": "most", "chemical_potentials_from_elements_at_0_K_eV": {"Ca": -5.61, "Sr": -5.53}, "in_equilibrium_with": ["solid CaBi₂Ta₂O₉ from the Materials Project"]}}, "bader_charges": {"method": "Bader's partition of r²SCAN's density in our DFT code, on VASP's structures and spins, in units of e. They are usually much smaller than formal charges.", "by_the_cell's_charge": {"+2": {"guest": 1.63, "atom_that_it_replaces": 1.63, "nearest_neighbours": [{"element": "O", "count": 8, "mean_charge": -1.27, "in_the_perfect_crystal": -1.35}]}, "0": {"guest": 1.63, "atom_that_it_replaces": 1.63, "nearest_neighbours": [{"element": "O", "count": 8, "mean_charge": -1.34, "in_the_perfect_crystal": -1.34}]}}}, "second_code": {"method": "Our DFT code repeated the stable states in r²SCAN as single points on VASP's structures and spins, with its own PAW files and its own energies of the elements. It then searched each for a lower electronic state, with the spin free and the atoms held. The structures, the band edges, any change in a larger supercell and any hydrogen-like estimate are taken from the first calculation, so those aren't checked. For a localised carrier only the closed shell at its structure was repeated, since its energy is taken from that.", "formation_energy_from_the_elements_in_mid_gap": {"VASP_eV": 0.09, "dft_eV": 0.11}, "search_by_charge": {"+2": "It found no state more than 0.05 eV lower.", "0": "It found no state more than 0.05 eV lower."}}}, "HSE06": {"method": {"name": "HSE06 supercell at one k-point, with the atoms relaxed from where r²SCAN left them after a search in PBEsol, and corrected for its size, with r²SCAN's changes of energy in a larger supercell of 252 atoms", "program": "Our DFT code, after the semilocal runs in VASP 6.6.1, with our own scripts for the search, the relaxations and the size correction", "known_error": "As it's run here, against 18 measured levels of s and p elements on a site (13 in Si or Ge), this method was 0.08 eV off on average, or 9% of the gap (36% at worst), and mostly too high, where guessing mid-gap is 32% off. That passed our mark. The tests of the method as it's run here weren't blind: the calculation, and our rules for which values count, were refined after results on those cases had been seen, though nothing was fitted to them."}, "values": {"host_band_gap_eV": 3.76, "stable_charges": [0], "further_charges_may_be_stable": true, "transition_levels": []}}, "DD-RSH-CAM": {"method": {"name": "DD-RSH-CAM supercell at one k-point, with the atoms relaxed from where r²SCAN left them after a search in PBEsol, and corrected for its size, with r²SCAN's changes of energy in a larger supercell of 252 atoms", "program": "Our DFT code, after the semilocal runs in VASP 6.6.1, with our own scripts for the search, the relaxations and the size correction", "known_error": "As it's run here, against 16 measured levels of s and p elements on a site (13 in Si or Ge), this method was 0.10 eV off on average, or 10% of the gap (42% at worst), and mostly too high, where guessing mid-gap is 31% off. That passed our mark. It gave no value for 2 more. The tests of the method as it's run here weren't blind: the calculation, and our rules for which values count, were refined after results on those cases had been seen, though nothing was fitted to them."}, "values": {"host_band_gap_eV": 4.43, "stable_charges": [0], "further_charges_may_be_stable": true, "transition_levels": []}}}, "agreement": "The functionals r²SCAN, HSE06 and DD-RSH-CAM agree that this defect stays neutral, with no donor or acceptor level. Further charges may be stable in each. These results aren't independent: the hybrids start from r²SCAN's structures and spins, or from each other's, and try no other charge, and r²SCAN takes HSE06's band edges.", "formation_energy_from_the_elements_in_mid_gap": {"about": "The guest comes from its element at 0 K, and any atom that it replaces returns to its own, so no compound limits their chemical potentials. The Fermi level is in the middle of HSE06's gap, and each method has its own lowest charge there. The elements have r²SCAN's structures and magnetic orders in each method, but for weak moments and moves worth under 0.05 eV, and any change that r²SCAN found in a larger supercell is added in each. Unless it's noted otherwise, the r²SCAN and rev-vdW-DF2 values are VASP's, shifted by our DFT code's difference from it on single points in r²SCAN. The HSE06 value comes from the same code and supercells as its levels, with no dispersion forces. The rev-vdW-DF2 value comes from single points in VASP on r²SCAN's structures and spins, at each charge within 0.5 eV of the lowest in r²SCAN. HSE06's and rev-vdW-DF2's formation energies haven't been checked against measurements.", "r²SCAN": {"program": "VASP, shifted towards our DFT code", "charge": 0, "energy_eV": 0.11}, "HSE06": {"program": "our DFT code", "charge": 0, "energy_eV": 0.09, "by_charge_with_fermi_level_at_valence_band_top_eV": {"0": 0.09}}, "rev-vdW-DF2": {"program": "VASP, shifted towards our DFT code", "charge": 0, "energy_eV": 0.1}, "agreement": {"on_the_sign": "too near zero to tell", "spread_eV": 0.02}}, "explaining_quantities": {"about": "These are for the first supercell, and the charges that came out stable, except those whose energy is only an estimate. Each functional relaxes from the last one's structure, and stops once it's predicted to gain under 8 meV more (16 in r²SCAN, after its first step), so distances may be a few hundredths of an Å off its own minimum, or still the last one's. One k-point can split bonds that should be equal, by as much as 6% for a soft centre in a narrow gap, and so a splitting of that size doesn't show a real distortion. A guest's move off its site may be false too. Orbitals are Kohn–Sham ones at the supercell's one k-point, which misses the band edges, and count from that functional's own valence-band top with no correction for the cell's charge, so they aren't transition levels. The nearest atoms needn't all be bonded.", "host_band_edges_on_r²SCAN's_structure_with_the_mean_potentials_aligned": {"r²SCAN": {"valence_band_top_eV": 0.0, "conduction_band_bottom_eV": 2.92}, "HSE06": {"valence_band_top_eV": -0.57, "conduction_band_bottom_eV": 3.2}}, "host_static_permittivity_in_r²SCAN_principal_values": [65.8, 75.7, 85.4], "r²SCAN": {"moments_and_shares": "within VASP's atomic spheres", "nearest_atoms_of_the_replaced_atom_Å": {"O": [2.52, 2.58, 2.58, 2.61, 2.61, 2.7, 2.78, 2.78, 2.88, 3.0, 3.0, 3.03]}, "by_charge": {"+2": {"is_settled": false, "nearest_atoms_Å": {"O": [2.33, 2.37, 2.42, 2.42, 2.46, 2.58, 2.64, 2.77, 3.04, 3.07, 3.17, 3.18]}, "guest_off_its_site_Å": 0.3, "largest_move_of_a_host_atom_Å": 1.1, "the_cell's_moment_μB": 0, "highest_filled_orbital": {"eV": -0.03, "percent_on_the_guest": 0}, "lowest_empty_orbital": {"eV": 3.16, "percent_on_the_guest": 0}}, "+1": {"is_settled": false, "nearest_atoms_Å": {"O": [2.44, 2.47, 2.48, 2.52, 2.53, 2.54, 2.7, 2.71, 2.97, 3.04, 3.19, 3.21]}, "guest_off_its_site_Å": 0.15, "largest_move_of_a_host_atom_Å": 0.16, "percent_of_the_trapped_carrier_on_the_guest": 0}, "0": {"no_atom_moved_in_this_functional": true, "nearest_atoms_Å": {"O": [2.46, 2.47, 2.49, 2.5, 2.51, 2.55, 2.73, 2.76, 3.03, 3.03, 3.15, 3.18]}, "guest_off_its_site_Å": 0.12, "largest_move_of_a_host_atom_Å": 0.12, "the_cell's_moment_μB": 0, "highest_filled_orbital": {"eV": -0.05, "percent_on_the_guest": 0}, "lowest_empty_orbital": {"eV": 3.28, "percent_on_the_guest": 0}}}}, "HSE06": {"moments_and_shares": "Hirshfeld's and Voronoi's, in our DFT code", "nearest_atoms_of_the_replaced_atom_Å": {"O": [2.52, 2.58, 2.58, 2.59, 2.6, 2.69, 2.78, 2.78, 2.88, 2.96, 2.96, 3.04]}, "by_charge": {"+2": {"is_settled": false, "nearest_atoms_Å": {"O": [2.33, 2.36, 2.41, 2.42, 2.47, 2.59, 2.64, 2.78, 3.02, 3.06, 3.12, 3.16]}, "guest_off_its_site_Å": 0.3, "largest_move_of_a_host_atom_Å": 1.13, "the_cell's_moment_μB": 0, "highest_filled_orbital": {"eV": -0.03, "percent_on_the_guest": 0}, "lowest_empty_orbital": {"eV": 4.11, "percent_on_the_guest": 0}}, "0": {"nearest_atoms_Å": {"O": [2.46, 2.46, 2.48, 2.51, 2.51, 2.55, 2.73, 2.75, 3.03, 3.04, 3.11, 3.13]}, "guest_off_its_site_Å": 0.11, "largest_move_of_a_host_atom_Å": 0.12, "the_cell's_moment_μB": 0, "highest_filled_orbital": {"eV": -0.02, "percent_on_the_guest": 0}, "lowest_empty_orbital": {"eV": 4.15, "percent_on_the_guest": 0}}}}, "DD-RSH-CAM": {"moments_and_shares": "Hirshfeld's and Voronoi's, in our DFT code", "nearest_atoms_of_the_replaced_atom_Å": {"O": [2.53, 2.58, 2.58, 2.59, 2.59, 2.7, 2.78, 2.78, 2.88, 2.91, 2.91, 3.03]}, "by_charge": {"+2": {"is_settled": false, "nearest_atoms_Å": {"O": [2.32, 2.35, 2.4, 2.43, 2.48, 2.61, 2.65, 2.78, 3.0, 3.04, 3.06, 3.14]}, "guest_off_its_site_Å": 0.28, "largest_move_of_a_host_atom_Å": 1.17, "the_cell's_moment_μB": 0, "highest_filled_orbital": {"eV": -0.04, "percent_on_the_guest": 0}, "lowest_empty_orbital": {"eV": 4.8, "percent_on_the_guest": 0}}, "0": {"nearest_atoms_Å": {"O": [2.45, 2.46, 2.47, 2.52, 2.53, 2.55, 2.73, 2.75, 3.02, 3.03, 3.06, 3.08]}, "guest_off_its_site_Å": 0.11, "largest_move_of_a_host_atom_Å": 0.11, "the_cell's_moment_μB": 0, "highest_filled_orbital": {"eV": -0.01, "percent_on_the_guest": 0}, "lowest_empty_orbital": {"eV": 4.83, "percent_on_the_guest": 0}}}}}, "structure": {"host": {"relaxed_in": "r²SCAN", "relaxed_by": "our DFT code", "cell": {"a": 25.143, "b": 5.553, "c": 5.558}, "sites": [["Sr", "4a", 0, 0.2478, 0], ["Bi", "8b", 0.1999, 0.2819, 0.0875], ["Ta", "8b", 0.0833, 0.2521, 0.4973], ["O", "4a", 0, 0.2068, 0.4833], ["O", "8b", 0.0675, 0.4914, 0.7453], ["O", "8b", 0.0836, 0.0127, 0.2263], ["O", "8b", 0.1567, 0.317, 0.4776], ["O", "8b", 0.2503, 0.0204, 0.2961]], "starting_structure": "a measured one from the Crystallography Open Database"}, "defect_in_r²SCAN": {"supercell_vectors_Å": [[0.0, 0.0, -11.117], [0.0, 11.105, -5.558], [12.571, -2.776, 0.0]], "the_16_nearest_atoms_from_the_guest_by_charge_Å": {"+2, not settled": [["O", -0.7, -2.09, -0.76], ["O", 1.61, 1.2, 1.27], ["O", 1.62, 1.05, -1.47], ["O", -1.75, 1.12, 1.25], ["O", -1.66, 1.05, -1.47], ["O", 1.73, -1.59, 1.06], ["O", -0.13, -0.48, 2.59], ["O", -0.06, 2.77, -0.18], ["O", -1.99, -1.75, -1.49], ["O", -0.04, -0.51, -3.02], ["O", 2.07, -1.77, -1.62], ["O", -2.36, -1.69, 1.29], ["Ta", 2.05, 2.54, -0.12], ["Ta", -2.15, 2.5, -0.1], ["Ta", 1.99, -0.26, 2.63], ["Ta", -2.19, -0.24, 2.68]], "+1, not settled": [["O", 0.01, -2.43, -0.28], ["O", -1.64, 1.41, 1.2], ["O", 1.64, 1.41, 1.2], ["O", 1.6, 1.2, -1.54], ["O", -1.6, 1.21, -1.54], ["O", 0.01, -0.26, 2.52], ["O", -2.1, -1.3, 1.08], ["O", 2.12, -1.3, 1.08], ["O", 0.01, -0.24, -2.96], ["O", 0.0, 3.02, -0.28], ["O", -2.2, -1.54, -1.73], ["O", 2.21, -1.54, -1.74], ["Ta", -2.1, 0.01, 2.61], ["Ta", 2.11, 0.01, 2.61], ["Ta", -2.07, 2.75, -0.17], ["Ta", 2.07, 2.75, -0.17]], "0": [["O", 0.02, -2.45, -0.22], ["O", -1.63, 1.38, 1.24], ["O", 1.65, 1.38, 1.24], ["O", -1.62, 1.23, -1.47], ["O", 1.63, 1.22, -1.46], ["O", 0.01, -0.31, 2.53], ["O", -2.12, -1.32, 1.1], ["O", 2.16, -1.32, 1.1], ["O", 0.01, 3.02, -0.22], ["O", 0.01, -0.32, -3.01], ["O", -2.15, -1.56, -1.69], ["O", 2.18, -1.57, -1.71], ["Ta", -2.08, -0.02, 2.64], ["Ta", 2.1, -0.02, 2.64], ["Ta", -2.07, 2.73, -0.13], ["Ta", 2.09, 2.72, -0.13]]}}}, "notes": {"on all the methods": ["Charges from +2 to −2 were calculated, in a supercell of 112 atoms whose images lie 11.1 Å apart. There, at one mean-value k-point, away from Γ, VASP relaxed 58 defect structures with PBEsol, and then, with r²SCAN, the best at each charge that the defect held. A relaxation stops, often at its first step in the second functional, once it is predicted to gain under 4 meV more in the first or 8 meV in the second (16 after its first step), and that gain is counted. One that runs out of steps may have up to 50 meV left. The size correction (after Kumagai and Oba) uses a static permittivity of 66 to 85 by axis. Of the structures in PBEsol, 16 began from random distortions, at charges of +2 and 0, and six of these came to no usable end. Where PBEsol left other forms near the best there, the lowest few were relaxed in r²SCAN too. That stage found no clearly lower state that is counted. Since the first supercell's size can decide between close structures, one more of them, at a charge of +2, was relaxed in r²SCAN in a larger one too. No clearly lower state came of that.", "An electron that might trap itself beside it wasn't sought.", "This Ca has no valence electron left to give once the defect's charge is 0, so at +2 the further holes are on the host's atoms.", "Only the nearest neighbours are listed, so longer bonds may be left out.", "Every value leaves out spin–orbit coupling, which in r²SCAN narrows the host's gap by 0.02 eV (1%).", "The host was relaxed with its symmetry kept. On a coarser k-mesh that both codes took, VASP's gap with the supercell's PAW files differs from our DFT code's in HSE06 by −0.061 eV (−1.6%), and in DD-RSH-CAM by −0.062 eV (−1.4%). The conduction-band bottom is set by our DFT code's gap, so depths below it from VASP's cells would change by as much against VASP's own.", "DD-RSH-CAM's share of exact exchange comes from the electronic permittivity in r²SCAN, and wasn't made self-consistent. Fitted to the screening in the random-phase approximation on r²SCAN's bands, its inverse range is 1.40 Å⁻¹.", "The search can still miss a lower structure. In 91 settled defects of a random sample, twelve further random starting structures at each charge that they held lowered the least energy at some Fermi level by over 0.1 eV in 11, in r²SCAN's first supercell. The median of those falls was 0.4 eV (17% of the gap), and the largest 1.9 eV. Counting unstable charges too, 27 of 424 states fell by over 0.1 eV. This record's values include no such further random structures.", "To scale any error here, 0.1 eV is 2.7% of this crystal's gap in HSE06. The tests and other runs of ours that the methods' notes cite mostly used earlier builds of the programs."], "on r²SCAN": ["Aligned by the mean electrostatic potential, HSE06's valence-band top lies 0.57 eV below r²SCAN's, and its conduction-band bottom 0.28 eV above r²SCAN's, whose gap is 2.92 eV with the supercell's settings. Unless it is said below, a deep level stays put while those edges move, so its depth changes by that edge's shift.", "With r²SCAN, VASP also relaxed the states that are stable or nearly so in a larger supercell, of 252 atoms whose images lie 15.1 Å apart, and corrected them likewise. That changed their energies by 0.00 eV at +2, −0.02 eV at +1 with the hole trapped and 0.00 eV at 0. The results include those changes, while the structures and the relaxation that follows a capture are the first cell's. Any other charge takes the change of the nearest one that was repeated without a trapped carrier. Counting from the valence-band top, the first cell alone gave (+2/+1) unsettled at 0.14 eV; (+1/0) at 0.65 eV. Not all of that is settled.", "At a charge of 0, it has 11 O at 2.46 to 3.15 Å, where Sr had 12 O at 2.53 to 3.03 Å (of which 1 O is now 3.18 Å away). At a charge of +2, it has 11 O at 2.33 to 3.17 Å, where Sr had 12 O at 2.53 to 3.03 Å (of which 1 O is now 3.18 Å away), and lies 0.3 Å off the site, and one O atom has moved 1.1 Å off its site, and two O have formed a bond of 1.52 Å. At a charge of +1 the defect has the localised hole. 72% of its orbital is on one O, with 6% on another O nearby. The first O's 2 bonds to Ta, of 2.11 Å, lengthen by 0.14 Å, and its 3 bonds to Sr, of 2.50 to 3.06 Å, change by between −0.05 and +0.13 Å.", "The following capture's numbers are only for information, and aren't settled, since the energy of one of its two charges isn't. At a charge of +1 the defect can capture an electron from the conduction-band bottom, which frees 3.09 eV. The atoms then move, by 4.3 amu^½ Å in mass-weighted distance, and give 1.18 eV to phonons, so the emission peaks at 1.91 eV. Of that relaxation, 0.29 eV is the correction for the cell's size, mostly for the ions' polarisation beyond it. The motion and its forces are only those within the cell. By the forces that set off that motion, the phonons' mean energy is 54 meV, and so the Huang–Rhys factor is 22. That makes the band 0.59 eV wide at half its height in the cold, and 0.67 eV at 300 K. The two states' parabolas cross 0.77 eV up, which is the classical barrier to capture without light. Any error in HSE06's gap passes into these energies.", "At a charge of +2, some of the holes are in a bond between the host's own O atoms. In r²SCAN the lowest such bond that we found in the perfect crystal, calculated likewise, has its own level (+2/0) 0.75 eV above the valence-band top. The defect's state in r²SCAN lies 0.71 eV higher than it would with such holes in such bonds far away, so they are taken as the host's, and that method counts no charge from +2 up. A hole traps itself beside it by 0.68 eV, and in the perfect crystal by 0.61 eV, so the defect hardly binds it, and the energy and levels at a charge of +1 aren't counted. Whether a charge more positive than 0 is stable isn't known, since that turns on an energy that this method can't give.", "These numbers aren't settled, and are only for information. With the Fermi level at the valence-band top, the formation energy came out at −0.60 eV at a charge of +2 and −0.48 eV at +1. A localised carrier's energy is from an orbital of the distorted cell without it, and moves with its band edge from r²SCAN to HSE06. Counted from the valence-band top, the runs put the level (+2/+1) at 0.12 eV and the level (+1/0) at 0.68 eV.", "O₂ is taken as no richer than at 1000 K and 1 bar, and all else is at 0 K.", "In such a compound of Bi and Ta, HSE06's gap may be too wide as well as too narrow, and the levels' depths err with it. The edges' error also passes into the formation energies of charged states, and of those with a shallow or localised carrier.", "The chemical potentials rest on energies at 0 K in r²SCAN, by our DFT code, of the elements, the host and any competing phases, each relaxed within its symmetry and searched for lower magnetic states in small cells. Those phases were picked from lists of known and predicted crystals by earlier calculations and learned potentials' estimates, so one may have been missed. Unmeasured cells that seem to be only the host with a little of the guest weren't counted.", "The formation energy depends only on the difference between the two chemical potentials, and other pairs may give the same.", "Between the charges +2 and 0 this Ca's Bader charge changes by only 0.01 e, so the carriers that make that difference probably lie mostly on the host's atoms."], "on HSE06": ["Our DFT code then relaxed the perfect cell and three of the defect's structures in HSE06, on the same lattice. The perfect cell's atoms moved by up to 0.07 Å, which gained 0.29 eV, and the defect's structures were given the same moves beforehand. The valence-band top and the gap of 3.76 eV are HSE06's by our DFT code for the crystal's own cell, whose atoms were relaxed likewise, but on a k-mesh and with its symmetry kept. That narrowed the gap by 0.01 eV.", "The study in r²SCAN has these doubts. At a charge of +2, some of the holes are in a bond between the host's own O atoms. In r²SCAN the lowest such bond that we found in the perfect crystal, calculated likewise, has its own level (+2/0) 0.75 eV above the valence-band top. The defect's state in r²SCAN lies 0.71 eV higher than it would with such holes in such bonds far away, so they are taken as the host's, and that method counts no charge from +2 up. A hole traps itself beside it by 0.68 eV, and in the perfect crystal by 0.61 eV, so the defect hardly binds it, and the energy and levels at a charge of +1 aren't counted. Whether a charge more positive than 0 is stable isn't known, since that turns on an energy that this method can't give. The hybrid started only from its structures, so a level beside a charge of +1 isn't settled here either.", "At a charge of +2, some of the holes are in a bond between the host's own O atoms. In HSE06 the lowest such bond that we found in the perfect crystal, calculated likewise, has its own level (+2/0) 0.88 eV above the valence-band top. The defect's state in HSE06 lies 0.81 eV higher than it would with such holes in such bonds far away, so they are taken as the host's, and that method counts no charge from +2 up. Whether a charge more positive than 0 is stable isn't known.", "At each structure's end our DFT code searched for a lower electronic state, with the net spin free. The atoms were held in that search, so it can miss a state that is lower only once they have moved. For the states that count it found none more than 0.03 eV lower.", "With r²SCAN, VASP also relaxed the states that are stable or nearly so in a larger supercell, of 252 atoms whose images lie 15.1 Å apart, and corrected them likewise. That changed their energies by 0.00 eV at +2, −0.02 eV at +1 and 0.00 eV at 0. HSE06 wasn't run in that cell, and its energies at those charges are given the same changes. Any other charge takes the change of the nearest one that was repeated without a trapped carrier. Where its own hole is spread and not trapped, that state takes the change of the one without it.", "As the Fermi level rises through the gap, the defect's charge seems to go from +2 to 0. (+2/0) isn't settled, and came out 0.48 eV above the valence-band top and 3.28 eV below the conduction-band bottom. It takes more than one electron at once (negative U), and there the charge +1 lies 0.22 eV higher. No negative state was found to be stable in the gap.", "Counting from the valence-band top, the study from r²SCAN's energies, in HSE06's gap of 3.77 eV on r²SCAN's structure, has (+2/+1) unsettled at 0.12 eV; (+1/0) at 0.68 eV. That study's energy at a charge of +1 isn't plain r²SCAN's, whose self-interaction tends to spread a carrier. The trapped hole's energy is taken from its orbital, as calculated in the same structure without that carrier. Not all of that study's levels are settled.", "At a charge of 0, it has 12 O at 2.46 to 3.13 Å, where Sr had 12 O at 2.52 to 3.04 Å. At a charge of +2, it has 11 O at 2.33 to 3.12 Å, where Sr had 12 O at 2.52 to 3.04 Å (of which 1 O is now 3.16 Å away), and lies 0.3 Å off the site, and one O atom has moved 1.1 Å off its site, and two O have formed a bond of 1.48 Å.", "The defect's own relaxation in HSE06 gained 0.05 eV at +2, 0.01 eV at +1 and 0.01 eV at 0. With self-interaction taken out, the study in r²SCAN traps a hole 0.68 eV from the valence-band top, at a charge of +1. Methods can differ by half an eV or more on such a carrier, even on one structure.", "The following capture's numbers are only for information, and aren't settled, since one of its two states isn't counted as stable. At a charge of +2 the defect can capture an electron from the conduction-band bottom, which frees 3.06 eV. Its luminescence isn't settled, since with the atoms held the charge of +1 didn't stay on the defect, so these numbers are only for information. The atoms then move, by 10.2 amu^½ Å in mass-weighted distance, and give 3.48 eV to phonons, which is more than that, so it gives off no light. Of that relaxation, 0.23 eV is the correction for the cell's size, mostly for the ions' polarisation beyond it. The motion and its forces are only those within the cell. Any error in HSE06's gap passes into these energies. So this capture's relaxation may include a step from one well to another, which one pair of parabolas doesn't describe, and no phonon energy, Huang–Rhys factor, barrier or width is given. This capture is at the level (+2/+1), 0.70 eV above the valence-band top and 3.06 eV below the conduction-band bottom. That isn't among the levels above, since the state at a charge of +1 misses being stable by 0.22 eV where it comes nearest. In that state, with one unpaired electron and 74% of the atoms' spin on one O, it has 10 O at 2.44 to 3.04 Å, where Sr had 12 O at 2.52 to 3.04 Å (of which 2 O are now 3.16 Å away).", "In such a compound of Bi and Ta, HSE06's gap may be too wide as well as too narrow, and the levels' depths err with it."], "on DD-RSH-CAM": ["Our DFT code then relaxed the perfect cell and three of the defect's structures in DD-RSH-CAM, on the same lattice. The perfect cell's atoms moved by up to 0.13 Å, which gained 1.06 eV, and the defect's structures were given the same moves beforehand. The valence-band top and the gap of 4.43 eV are DD-RSH-CAM's by our DFT code for the crystal's own cell, whose atoms were relaxed likewise, but on a k-mesh and with its symmetry kept. That narrowed the gap by 0.03 eV. DD-RSH-CAM's share of exact exchange falls from 100% at short range to 19% at long range, which is the inverse of the crystal's electronic permittivity, and is half way between at 0.3 Å. Where a band edge is made of d levels whose shell isn't full, DD-RSH-CAM's gap can be far too wide: by 1 to 3 eV in the monoxides from MnO to NiO (Liu et al., 2020, J. Phys.: Condens. Matter 32, 015502). In our tests it is 0.7 eV too wide in TiO₂, whose shell is empty, and in LiCoO₂, whose cobalt has no moment, it is 6.5 eV where HSE06 gives 4.2.", "The study in r²SCAN has these doubts. At a charge of +2, some of the holes are in a bond between the host's own O atoms. In r²SCAN the lowest such bond that we found in the perfect crystal, calculated likewise, has its own level (+2/0) 0.75 eV above the valence-band top. The defect's state in r²SCAN lies 0.71 eV higher than it would with such holes in such bonds far away, so they are taken as the host's, and that method counts no charge from +2 up. A hole traps itself beside it by 0.68 eV, and in the perfect crystal by 0.61 eV, so the defect hardly binds it, and the energy and levels at a charge of +1 aren't counted. Whether a charge more positive than 0 is stable isn't known, since that turns on an energy that this method can't give. The hybrid started only from its structures, so a level beside a charge of +1 isn't settled here either.", "At a charge of +2, some of the holes are in a bond between the host's own O atoms. In DD-RSH-CAM the lowest such bond that we found in the perfect crystal, calculated likewise, has its own level (+2/0) 1.38 eV above the valence-band top. The defect's state in DD-RSH-CAM lies 0.91 eV higher than it would with such holes in such bonds far away, so they are taken as the host's, and that method counts no charge from +2 up. Whether a charge more positive than 0 is stable isn't known.", "At each structure's end our DFT code searched for a lower electronic state, with the net spin free. The atoms were held in that search, so it can miss a state that is lower only once they have moved. For the states that count it found none more than 0.03 eV lower.", "With r²SCAN, VASP also relaxed the states that are stable or nearly so in a larger supercell, of 252 atoms whose images lie 15.1 Å apart, and corrected them likewise. That changed their energies by 0.00 eV at +2, −0.02 eV at +1 and 0.00 eV at 0. DD-RSH-CAM wasn't run in that cell, and its energies at those charges are given the same changes. Any other charge takes the change of the nearest one that was repeated without a trapped carrier. Where its own hole is spread and not trapped, that state takes the change of the one without it.", "As the Fermi level rises through the gap, the defect's charge seems to go from +2 to 0. (+2/0) isn't settled, and came out 0.92 eV above the valence-band top and 3.51 eV below the conduction-band bottom. It takes more than one electron at once, but there the charge +1 lies 0.08 eV higher, so near that a negative U isn't shown. No negative state was found to be stable in the gap.", "Counting from the valence-band top, the study from r²SCAN's energies, in HSE06's gap of 3.8 eV, has (+2/+1) unsettled at 0.12 eV; (+1/0) at 0.68 eV. That puts (+1/0) 3.09 eV below HSE06's conduction-band bottom. That study's energy at a charge of +1 isn't plain r²SCAN's, whose self-interaction tends to spread a carrier. The trapped hole's energy is taken from its orbital, as calculated in the same structure without that carrier. Not all of that study's levels are settled.", "At a charge of 0, it has 12 O at 2.45 to 3.08 Å, where Sr had 12 O at 2.53 to 3.03 Å. At a charge of +2, it has 11 O at 2.32 to 3.06 Å, where Sr had 12 O at 2.53 to 3.03 Å (of which 1 O is now 3.14 Å away), and lies 0.3 Å off the site, and one O atom has moved 1.2 Å off its site, and two O have formed a bond of 1.46 Å.", "The defect's own relaxation in DD-RSH-CAM gained 0.09 eV at +2, 0.03 eV at +1 and 0.01 eV at 0. With self-interaction taken out, the study in r²SCAN traps a hole 0.68 eV from the valence-band top, at a charge of +1. Methods can differ by half an eV or more on such a carrier, even on one structure.", "The following capture's numbers are only for information, and aren't settled, since one of its two states isn't counted as stable. At a charge of +2 the defect can capture an electron from the conduction-band bottom, which frees 3.43 eV. Its luminescence isn't settled, since with the atoms held the charge of +1 didn't stay on the defect, so these numbers are only for information. The atoms then move, by 10.4 amu^½ Å in mass-weighted distance, and give 3.64 eV to phonons, which is more than that, so it gives off no light. Of that relaxation, 0.22 eV is the correction for the cell's size, mostly for the ions' polarisation beyond it. The motion and its forces are only those within the cell. Any error in DD-RSH-CAM's gap passes into these energies. So this capture's relaxation may include a step from one well to another, which one pair of parabolas doesn't describe, and no phonon energy, Huang–Rhys factor, barrier or width is given. This capture is at the level (+2/+1), 1.01 eV above the valence-band top and 3.43 eV below the conduction-band bottom. That isn't among the levels above, since the state at a charge of +1 misses being stable by 0.08 eV where it comes nearest. In that state, with one unpaired electron and 79% of the atoms' spin on one O, it has 10 O at 2.43 to 3.03 Å, where Sr had 12 O at 2.53 to 3.03 Å (of which 2 O are now 3.11 Å away)."]}, "run_times": ["HSE06 single point, with a search for lower states, in our DFT code, 2 runs (112 atoms): 852 to 2,161 s each on 8 vCPUs (AMD EPYC).", "HSE06 relaxation, with a search for lower states, in our DFT code, 4 runs (112 atoms): 1,200 to 2,537 s each on 8 vCPUs (AMD EPYC).", "HSE06 band edges of the host in our DFT code (28 atoms): 61 s on 16 vCPUs (AMD EPYC).", "HSE06 relaxation of the host's own cell in our DFT code (28 atoms): 318 s on 8 vCPUs (AMD EPYC).", "HSE06 band edges of the host in our DFT code (28 atoms): 111 s on 8 vCPUs (AMD EPYC).", "DD-RSH-CAM single point, with a search for lower states, in our DFT code, 2 runs (112 atoms): 1,713 to 4,999 s each on 8 vCPUs (AMD EPYC).", "DD-RSH-CAM relaxation, with a search for lower states, in our DFT code, 4 runs (112 atoms): 2,359 to 5,630 s each on 8 vCPUs (AMD EPYC).", "DD-RSH-CAM band edges of the host in our DFT code (28 atoms): 129 s on 16 vCPUs (AMD EPYC).", "DD-RSH-CAM relaxation of the host's own cell in our DFT code (28 atoms): 524 s on 8 vCPUs (AMD EPYC).", "DD-RSH-CAM band edges of the host in our DFT code (28 atoms): 783 s on 8 vCPUs (Intel Xeon).", "HSE06 single point of a reference in our DFT code, 2 runs (1 atoms): 13 to 17 s each on 8 vCPUs (AMD EPYC).", "r²SCAN single point, with a search for lower states, in our DFT code, 4 runs (112 atoms): 135 to 212 s each on 8 vCPUs (AMD EPYC, Intel Xeon).", "r²SCAN single point of a reference in our DFT code, 2 runs (1 atoms): 3 s each on 8 vCPUs (AMD EPYC)."]}